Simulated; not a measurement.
{"formula": "RbZr2(PO4)3", "space_group": "R-3c", "property": "point defect", "of": {"defect": "O vacancy", "site": ["O", "36f", 0.0262, 0.2017, 0.9004]}, "method": {"name": "DD-RSH-CAM supercell at one k-point, with the atoms held where r²SCAN left them after a search in PBEsol, and corrected for its size", "program": "VASP 6.6.1, with our DFT code for the band gap and the permittivities, and pydefect 0.10.1 for the correction", "known_error": "Seven anion vacancies' levels were 0.2 eV from measured ones on average."}, "notes": ["Charges from +2 to −2 were calculated, in a supercell of 108 atoms whose images lie 9.6 Å apart. There, at one mean-value k-point, away from Γ, VASP relaxed twelve defect structures with PBEsol, and then, with r²SCAN, the best at each charge that the defect held. A relaxation stops, often at its first step in the second functional, once it is predicted to gain under 4 meV more in the first or 8 meV in the second, and that gain is counted. One that runs out of steps may have up to 50 meV left. The size correction (after Kumagai and Oba) uses a static permittivity of 9.5 to 9.7 by axis. Of two sites it is on the one that is lowest at a charge of +2, by 1.28 eV in PBEsol. Its other charges were started only there, and on another site its levels may differ.", "Each charge's spin was chosen at a k-point that splits degenerate levels, and in PBEsol unless another came close there, so a higher one may be the true one. Only the nearest neighbours are listed, so longer bonds may be left out.", "The remaining notes are on the crystal's structure and ground state.", "The gap in r²SCAN is typically 20 to 30% too narrow, by our tests."], "caution": "Some of these results are doubtful; see the notes after them.", "structure": {"cell": {"a": 8.707, "c": 24.529}, "sites": [["Rb", "6b", 0, 0, 0], ["Zr", "12c", 0, 0, 0.1511], ["P", "18e", 0.2848, 0, 0.25], ["O", "36f", 0.0262, 0.2017, 0.9004], ["O", "36f", 0.0548, 0.2143, 0.2009]], "relaxed_in": "r²SCAN", "starting_structure": "a calculated one from the Materials Cloud three-dimensional crystals database, as copied in the data set Massive Atomic Diversity"}, "values": {"host_band_gap_eV": 8.95, "stable_charges": [2, 0, -1, -2], "transition_levels": [{"charges": "+2/0", "above_valence_band_eV": 4.82, "below_conduction_band_eV": 4.13}, {"charges": "0/-1", "above_valence_band_eV": 7.31, "below_conduction_band_eV": 1.64}, {"charges": "-1/-2", "above_valence_band_eV": 8.56, "below_conduction_band_eV": 0.39}]}, "ground_state": {"method": "r²SCAN", "program": "our DFT code", "energy_above_hull_meV_per_atom": 0, "magnetic_order": "none"}, "notes_on_the_results": {"notes": ["VASP then ran DD-RSH-CAM on five of the defect's structures and on the perfect cell, with the atoms held. Those are the states that were stable in r²SCAN or might become so, and the hybrid hasn't tested any other charge. The valence-band top is the perfect cell's highest level, moved by r²SCAN's step from its k-point to the true top, and the gap of 9.0 eV is DD-RSH-CAM's by our DFT code. DD-RSH-CAM's share of exact exchange falls from 100% at short range to 35% at long range, which is the inverse of the crystal's electronic permittivity, and is half way between at 0.4 Å. Where a band edge is made of d levels whose shell isn't full, DD-RSH-CAM's gap can be far too wide: by 1 to 3 eV in the monoxides from MnO to NiO (Liu et al., 2020, J. Phys.: Condens. Matter 32, 015502). In our tests it is 0.7 eV too wide in TiO₂, whose shell is empty, and in LiCoO₂, whose cobalt has no moment, it is 6.5 eV where HSE06 gives 4.2.", "As the Fermi level rises through the gap, the defect's charge goes from +2 to 0, then −1, then −2. (+2/0) lies 4.82 eV above the valence-band top and 4.13 eV below the conduction-band bottom. It takes more than one electron at once (negative U), and there the charge +1 lies 0.39 eV higher. (0/−1) lies 7.31 eV above the valence-band top and 1.64 eV below the conduction-band bottom. (−1/−2) lies 8.56 eV above the valence-band top and 0.39 eV below the conduction-band bottom.", "Counting from the valence-band top, the study from r²SCAN's energies, in HSE06's gap of 6.3 eV, has (+2/0) at 3.03 eV; (0/−1) at 5.64 eV; (−1/−2) at 6.27 eV. That puts (+2/0) 3.30 eV, (0/−1) 0.69 eV and (−1/−2) 0.05 eV below HSE06's conduction-band bottom.", "At a charge of +2, one P atom nearby moves 1.1 Å away from the site, and then has 4 O at 1.49 to 1.69 Å. At a charge of 0, its nearest P (at first 1.53 Å away) moves about 0.25 Å inwards. At a charge of −1, with one unpaired electron and 92% of the atoms' spin on one Zr, its nearest P (at first 1.53 Å away) moves about 0.3 Å inwards. At a charge of −2, with two unpaired electrons and 82% of the atoms' spin on one Zr, its nearest P (at first 1.53 Å away) moves about 0.4 Å inwards.", "At a charge of −1, DD-RSH-CAM leaves a force of 2.0 eV/Å, net of any in the perfect cell, on an atom, so that state might gain up to some tenths of an eV by relaxing.", "In the study in r²SCAN, the last electron at a charge of −1 and −2 is bound hardly more deeply, if at all, than one that traps itself in the perfect crystal, which gains 0.84 eV with its self-interaction avoided. So it may belong or pass to the host, and those charges may not be stable."]}, "run_times": {"this_property": ["Our DFT code, r²SCAN DFPT permittivity and Born charges with their ground state (36 atoms, 25 k-points, further k-points of its own for the field's response): 22 s on 16 vCPUs (AMD EPYC).", "Our DFT code, RPA@r²SCAN dielectric matrix at one q-point with its ground state (36 atoms, 1 k-point, 2,240 empty bands, 100 eV screening cutoff): 1.7 min on 16 vCPUs (Intel Xeon).", "Our DFT code, DD-RSH-CAM single point (36 atoms, 16 k-points): 1.9 min on 16 vCPUs (Intel Xeon).", "Our DFT code, DD-RSH-CAM's screened stand-in single point with band energies (36 atoms, 16 k-points, bands at 2 k-points): 3.1 min on 16 vCPUs (Intel Xeon).", "Our DFT code, r²SCAN single point (36 atoms, 25 k-points): 17 s on 4 vCPUs (Intel Xeon).", "Our DFT code, HSE06 single point with band energies (36 atoms, 16 k-points, bands at 2 k-points): 89 s on 16 vCPUs (AMD EPYC).", "Our DFT code, r²SCAN single point with band energies (36 atoms, 50 k-points, bands at 4 k-points): 13 s on 16 vCPUs (Intel Xeon).", "Our DFT code, r²SCAN DFPT Γ-point phonons, permittivity and Born charges with their ground state (36 atoms, 25 k-points, further k-points of its own for the field's response): 81 s on 16 vCPUs (AMD EPYC).", "pydefect, finite-size charge corrections, 18 runs: 2 to 3 s each on 4 vCPUs, summing to 41 s.", "Its runs, timed or not, include those on the perfect crystal, and the semilocal search for the defect's structures."]}}